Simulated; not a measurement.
{"molecule": "Ru(CO)3(py)", "what": "How tricarbonyl(pyridine)ruthenium ionises, takes up an electron and breaks into ions, in the gas", "formula": "C8H5NO3Ru", "ligands": {"CO": "carbonyl", "py": "pyridine"}, "about": "Each species is calculated as one molecule in vacuum, in its lowest form found. Molecules are chosen to fill series, and some have never been made.", "series": ["The ions of M(CO)3(py), in the gas", "The ions of Ru(CO)3L (L neutral), in the gas", "Ions by the loss of CO from M(CO)3(py), in the gas", "Ions by the loss of CO from Ru(CO)3L (L neutral), in the gas", "Ions by the loss of py from M(CO)3(py), in the gas", "Ions by the loss of L from Ru(CO)3L (L neutral), in the gas"], "method": {"program": "PySCF 2.15.1, with density fitting. Our own code converges most of its orbitals, by direct minimisation, moves the atoms, and does some of its sums in a faster order.", "structures": "Relaxed in ωB97X-D3(BJ) and def2-TZVP (def2-SVP on C and H past 12 atoms), with core potentials beyond Kr, and with diffuse s and p functions for an anion. Differences of its forces gave the harmonic vibrations. Hirshfeld's charges and spins rest on spherical, spin-restricted Hartree–Fock atoms in their ground configurations, with fractional fillings.", "search": "A neutral's shapes, conformers and spins were searched with the learned potential OrbMol-v2, and then with DFT. Each ion was relaxed in its likely spins, first in def2-SVP, from the neutral's structure, from forms that the potential proposed and, with up to 8 atoms, from stretched and bent ones. It's the lowest form that any start reached, even if its bonds changed. Other isomers weren't searched for, and may lie lower. For Ru(CO)2(py)⁻, a low form with other bonds that the search had passed over was then tried in ωB97M-V. Whatever its spin, such a further form is given only if, with the shared terms, it's over 0.05 eV below the first in ωB97M-V, and below it in another functional too.", "energies": "Differences of single points on those structures, with all electrons and scalar relativity (X2C), in x2c-TZVPPall with diffuse s, p and d functions (on H, x2c-TZVPall with a diffuse s). Each electronic state is the lowest found in ωB97X-D3(BJ), and the other methods start from it. Open shells are unrestricted, and so is a singlet where that was found to lower it. The main method is ωB97M-V, whose VV10 term is added after convergence, and B2GP-PLYP is a double hybrid. Each species has the spin that is lowest in ωB97M-V, unless all three other functionals put another lower. PBE0, and r²SCAN more so, tend to spread a hole or an extra electron too widely, which makes such ions too stable. An anion counts only if it holds its electron, in ωB97M-V and at its own structure, since the energy of one that doesn't depends on the basis.", "shared_terms": "Every method's value includes the same spin–orbit shift, from two-component X2C with Boettger's screening, in a split-valence basis, with 30% exact and 70% non-collinear Slater exchange, whose spin part is scaled where a transition metal's spin would otherwise change. In tests that scaling itself lowered a state by up to 0.14 eV (2% of an ionisation energy), and which states had it isn't recorded. The shift can also miss much of a degenerate level's lowering, which matters most in small radicals of heavy metals. Adiabatic values and thresholds are for 0 K, with the same unscaled zero-point energies. Vertical ones have none. An affinity is positive where the anion lies below the neutral.", "neutrals_whose_search_was_refined_in_PBE0-D3(BJ)_in_dft": ["Ru(CO)3(py)", "CO", "Ru(CO)3", "pyridine"]}, "checks_against_measurements": ["On 24 measured vertical ionisation energies of transition metals' compounds (d⁰ and d¹⁰ halides and oxides, metallocenes and two carbonyls), ωB97M-V is off by a mean of 0.22 eV (2.3%), which passes the limit of 5% that was set beforehand, as do its trends. It had no case like this one, so this counts as unchecked.", "On 23 measured adiabatic ionisation energies of transition metals' compounds (small oxides, carbonyls, Cp compounds and three monofluorides), ωB97M-V is off by a mean of 0.22 eV (2.9%), which passes the limit of 5% that was set beforehand, as do its trends. It had no case like this one, so this counts as unchecked.", "On 36 measured adiabatic electron affinities of transition metals' compounds (mostly oxides and carbonyls, with only two halides), ωB97M-V is off by a mean of 0.20 eV (9.8%), which passes the limit of 12% that was set beforehand, as do its trends. It had no case like this one, so this counts as unchecked.", "On 14 measured vertical detachment energies (two thirds of them of metal halides' closed-shell anions), ωB97M-V is off by a mean of 0.13 eV (2.7%), but that is too few to judge. It gave no value for 1 more. Its mean signed error is -2.0%, and its largest is 0.22 eV. Its differences between related molecules are 17% off, and 5 of the 5 that are clearly not zero have the right sign. The other methods' mean errors are PBE0-D3(BJ) 11.1% on 14, r²SCAN-D4 15.0% on 14, B2GP-PLYP-D3(BJ) 5.4% on 14, CCSD(T) 1.2% on 14.", "On 16 measured thresholds of dissociative ionisation (of halomethanes, three hydrides and three carbonyls), ωB97M-V is off by a mean of 0.25 eV (2.1%), which passes the limit of 3% that was set beforehand, as do its trends. It had no case like this one, so this counts as unchecked.", "Vertical affinities and the other thresholds have no check of their own."], "check_of_the_search": "120 of these molecules, of up to 25 atoms, were drawn at random and calculated again from other starts, with twice the search. Of 63 main-group ones, 59 kept their ionisation energies and adiabatic affinity within 0.05 eV (about 0.5% of an ionisation energy), and in 1 a value changed by over 0.2 eV or only one search found the ion. Of 57 with a transition metal, 54 kept their ionisation energies and adiabatic affinity within 0.05 eV (about 0.5% of an ionisation energy), and in none a value changed by over 0.2 eV or only one search found the ion.", "check_in_a_second_code": "Psi4 1.11 repeated ωB97M-V's single points for 56 small molecules drawn at random, from its own first guess and with no search for the electronic state. Of 99 adiabatic ionisation energies and affinities, 88 agree within 0.02 eV (about 0.2% of an ionisation energy, or 1% of an affinity), and 9 differ by over 0.1 eV. In 8 of those Psi4's total energies are the higher, as they would be if it stopped in a higher state. The median difference is 0.3 meV. ", "doubts": ["Some of these results are doubtful; see the notes after them."], "ionisation": {"vertical_ionisation_energy": {"eV": {"ωB97M-V": 7.15, "PBE0-D3(BJ)": 7.31, "r²SCAN-D4": 7.44, "B2GP-PLYP-D3(BJ)": 7.68}, "agreement": "They agree on its sign, and span 0.53 eV (7% of ωB97M-V's).", "of_which_eV": {"spin–orbit": -0.03}}, "adiabatic_ionisation_energy": {"eV": {"ωB97M-V": 6.15, "PBE0-D3(BJ)": 6.42, "r²SCAN-D4": 6.66, "B2GP-PLYP-D3(BJ)": 6.82}, "agreement": "They agree on its sign, and span 0.67 eV (11% of ωB97M-V's).", "of_which_eV": {"zero-point": 0.01, "spin–orbit": -0.01}}, "the_ion's_relaxation_from_the_neutral's_structure_in_ωB97M-V_eV": -1.03, "the_orbital_that_is_emptied_in_ωB97M-V": {"percent_on": {"Ru 4d": 75, "C 2p": 8, "Ru 5s": 7, "O 2p": 7}, "rms_radius_Å": 1.4, "without_that_electron_it_is_a": "doublet"}}, "attachment": {"vertical_electron_affinity": {"eV": {"ωB97M-V": 0.5, "PBE0-D3(BJ)": 0.78, "r²SCAN-D4": 0.92, "B2GP-PLYP-D3(BJ)": 0.56}, "agreement": "They agree on its sign, and span 0.42 eV (84% of ωB97M-V's).", "of_which_eV": {"spin–orbit": 0.0}}, "adiabatic_electron_affinity": {"eV": {"ωB97M-V": 0.87, "PBE0-D3(BJ)": 1.12, "r²SCAN-D4": 1.3, "B2GP-PLYP-D3(BJ)": 0.96}, "agreement": "They agree on its sign, and span 0.43 eV (49% of ωB97M-V's).", "of_which_eV": {"zero-point": 0.11, "spin–orbit": 0.0}}, "anion's_vertical_detachment_energy": {"eV": {"ωB97M-V": 1.11, "PBE0-D3(BJ)": 1.31, "r²SCAN-D4": 1.42, "B2GP-PLYP-D3(BJ)": 1.1}, "agreement": "They agree on its sign, and span 0.32 eV (29% of ωB97M-V's).", "of_which_eV": {"spin–orbit": 0.0}}, "the_ion's_relaxation_from_the_neutral's_structure_in_ωB97M-V_eV": -0.26, "the_extra_electron's_orbital_in_the_relaxed_anion_in_ωB97M-V": {"percent_on": {"C 2p": 68, "N 2p": 21, "beyond the free atoms' filled and partly filled shells": 5}, "rms_radius_Å": 2.5, "without_that_electron_it_is_a": "singlet"}}, "breaking": {"a_threshold_is": "The least energy that an electron has to bring, for two parts at rest in their lowest forms. An ion can appear later than that, since no barrier or rate of breaking is calculated, and attachment happens only at the molecule's resonances, which aren't calculated either. A negative threshold means that the step gives out energy. To break a bond into neutrals or an ion pair, an electron usually has to excite the molecule first, which can take several eV more than the energy given. Only the breaks that are listed were calculated, and another, such as one within a ligand or the loss of H2 or HX, may need less.", "breaks": [{"parts": [{"species": "Ru(CO)2(py)", "name": "dicarbonyl(pyridine)ruthenium", "spins": {"Ru(CO)2(py)": "singlet", "Ru(CO)2(py)⁺": "doublet", "Ru(CO)2(py)⁻": "doublet"}, "in_ωB97M-V_eV": {"adiabatic ionisation energy": 6.03, "adiabatic electron affinity": 0.96}}, {"species": "CO", "name": "carbon monoxide", "spins": {"CO": "singlet", "CO⁺": "doublet"}, "in_ωB97M-V_eV": {"adiabatic ionisation energy": 14.21}, "notes": ["No form of CO⁻ was found that holds its electron and lies less than 1 eV above CO, in ωB97X-D3(BJ) and without zero-point energy."]}], "thresholds": [{"bond dissociation energy at 0 K": "Ru(CO)3(py) → Ru(CO)2(py) + CO", "eV": {"ωB97M-V": 1.55, "PBE0-D3(BJ)": 1.82, "r²SCAN-D4": 1.96, "B2GP-PLYP-D3(BJ)": 1.77}, "agreement": "They agree on its sign, and span 0.41 eV (26% of ωB97M-V's).", "of_which_eV": {"zero-point": -0.09, "spin–orbit": 0.0}}, {"dissociative ionisation": "e⁻ + Ru(CO)3(py) → Ru(CO)2(py)⁺ + CO + 2 e⁻", "eV": {"ωB97M-V": 7.58, "PBE0-D3(BJ)": 8.02, "r²SCAN-D4": 8.31, "B2GP-PLYP-D3(BJ)": 8.42}, "agreement": "They agree on its sign, and span 0.84 eV (11% of ωB97M-V's).", "of_which_eV": {"zero-point": -0.08, "spin–orbit": -0.01}, "dissociation_energy_of_Ru(CO)3(py)⁺_into_these_in_ωB97M-V_eV": 1.44}, {"dissociative ionisation": "e⁻ + Ru(CO)3(py) → Ru(CO)2(py) + CO⁺ + 2 e⁻", "eV": {"ωB97M-V": 15.76, "PBE0-D3(BJ)": 15.8, "r²SCAN-D4": 15.79, "B2GP-PLYP-D3(BJ)": 15.79}, "agreement": "They agree on its sign, and span 0.04 eV (0% of ωB97M-V's).", "of_which_eV": {"zero-point": -0.09, "spin–orbit": 0.0}, "dissociation_energy_of_Ru(CO)3(py)⁺_into_these_in_ωB97M-V_eV": 9.62}, {"dissociative attachment": "e⁻ + Ru(CO)3(py) → Ru(CO)2(py)⁻ + CO", "eV": {"ωB97M-V": 0.59, "PBE0-D3(BJ)": 0.63, "r²SCAN-D4": 0.6}, "of_which_eV": {"zero-point": -0.2, "spin–orbit": 0.0}, "dissociation_energy_of_Ru(CO)3(py)⁻_into_these_in_ωB97M-V_eV": 1.46}, {"ion pair": "e⁻ + Ru(CO)3(py) → Ru(CO)2(py)⁻ + CO⁺ + e⁻", "eV": {"ωB97M-V": 14.8, "PBE0-D3(BJ)": 14.61, "r²SCAN-D4": 14.43, "B2GP-PLYP-D3(BJ)": 14.68}, "agreement": "They agree on its sign, and span 0.37 eV (3% of ωB97M-V's).", "of_which_eV": {"zero-point": -0.2, "spin–orbit": 0.0}}]}, {"parts": [{"species": "Ru(CO)3", "name": "tricarbonylruthenium", "spins": {"Ru(CO)3": "singlet", "Ru(CO)3⁺": "doublet", "Ru(CO)3⁻": "doublet"}, "in_ωB97M-V_eV": {"adiabatic ionisation energy": 7.16, "adiabatic electron affinity": 1.58}}, {"species": "pyridine", "name": "pyridine", "spins": {"pyridine": "singlet", "pyridine⁺": "doublet"}, "in_ωB97M-V_eV": {"adiabatic ionisation energy": 9.12}, "notes": ["No form of pyridine⁻ was found that holds its electron and lies less than 1 eV above pyridine, in ωB97X-D3(BJ) and without zero-point energy."]}], "thresholds": [{"bond dissociation energy at 0 K": "Ru(CO)3(py) → Ru(CO)3 + pyridine", "eV": {"ωB97M-V": 1.53, "PBE0-D3(BJ)": 1.63, "r²SCAN-D4": 1.71, "B2GP-PLYP-D3(BJ)": 1.83}, "agreement": "They agree on its sign, and span 0.30 eV (20% of ωB97M-V's).", "of_which_eV": {"zero-point": -0.08, "spin–orbit": 0.0}}, {"dissociative ionisation": "e⁻ + Ru(CO)3(py) → Ru(CO)3⁺ + pyridine + 2 e⁻", "eV": {"ωB97M-V": 8.69, "PBE0-D3(BJ)": 9.1, "r²SCAN-D4": 9.4, "B2GP-PLYP-D3(BJ)": 9.62}, "agreement": "They agree on its sign, and span 0.93 eV (11% of ωB97M-V's).", "of_which_eV": {"zero-point": -0.07, "spin–orbit": -0.01}, "dissociation_energy_of_Ru(CO)3(py)⁺_into_these_in_ωB97M-V_eV": 2.54}, {"dissociative ionisation": "e⁻ + Ru(CO)3(py) → Ru(CO)3 + pyridine⁺ + 2 e⁻", "eV": {"ωB97M-V": 10.65, "PBE0-D3(BJ)": 10.57, "r²SCAN-D4": 10.53, "B2GP-PLYP-D3(BJ)": 10.95}, "agreement": "They agree on its sign, and span 0.42 eV (4% of ωB97M-V's).", "of_which_eV": {"zero-point": -0.13, "spin–orbit": 0.0}, "dissociation_energy_of_Ru(CO)3(py)⁺_into_these_in_ωB97M-V_eV": 4.5}, {"dissociative attachment": "e⁻ + Ru(CO)3(py) → Ru(CO)3⁻ + pyridine", "eV": {"ωB97M-V": -0.05, "PBE0-D3(BJ)": -0.19, "r²SCAN-D4": -0.29, "B2GP-PLYP-D3(BJ)": -0.16}, "agreement": "They leave its sign open, as one is within 0.05 eV of zero, and span 0.24 eV.", "of_which_eV": {"zero-point": -0.11, "spin–orbit": 0.0}, "dissociation_energy_of_Ru(CO)3(py)⁻_into_these_in_ωB97M-V_eV": 0.82}, {"ion pair": "e⁻ + Ru(CO)3(py) → Ru(CO)3⁻ + pyridine⁺ + e⁻", "eV": {"ωB97M-V": 9.07, "PBE0-D3(BJ)": 8.76, "r²SCAN-D4": 8.53, "B2GP-PLYP-D3(BJ)": 8.97}, "agreement": "They agree on its sign, and span 0.54 eV (6% of ωB97M-V's).", "of_which_eV": {"zero-point": -0.17, "spin–orbit": 0.0}}]}], "notes": ["In ωB97M-V the lowest dissociative ionisation here is e⁻ + Ru(CO)3(py) → Ru(CO)2(py)⁺ + CO + 2 e⁻, at 7.58 eV. It's the lowest in the other methods too.", "In ωB97M-V the lowest dissociative attachment here is e⁻ + Ru(CO)3(py) → Ru(CO)3⁻ + pyridine, at -0.05 eV. It's the lowest in the other methods too."]}, "structures": [{"species": "Ru(CO)3(py)", "spin": "singlet", "in_ωB97X-D3(BJ)": {"parts": [{"part": "Ru", "count": 1, "Hirshfeld_charge_e": 0.12}, {"part": "CO", "count": 1, "distances_Å": {"Ru–C": 1.862}, "Hirshfeld_charge_e": -0.1}, {"part": "CO", "count": 2, "distances_Å": {"Ru–C": 1.906}, "Hirshfeld_charge_e": -0.13}, {"part": "py", "count": 1, "distances_Å": {"Ru–N": 2.158}, "Hirshfeld_charge_e": 0.24}], "angles_degrees": {"C–Ru–C": [89, 90, 138], "C–Ru–N": [92, 94, 172]}, "zero_point_energy_eV": 3.185, "atoms_Å": "Ru 0.000 0.000 0.000; C -1.586 -0.821 -0.529; O -2.558 -1.358 -0.821; C -0.997 1.433 0.764; O -1.591 2.384 1.022; C 0.767 -0.443 -1.683; O 1.144 -0.515 -2.769; C 1.969 0.690 2.173; C 3.144 1.034 2.833; C 4.237 1.457 2.077; C 4.109 1.512 0.691; C 2.902 1.134 0.111; N 1.851 0.729 0.838; H 1.077 0.378 2.721; H 3.189 0.979 3.922; H 5.174 1.743 2.563; H 4.934 1.839 0.054; H 2.763 1.154 -0.970"}}, {"species": "Ru(CO)3(py)⁺", "spin": "doublet", "⟨S²⟩_in_ωB97M-V": 0.75, "spins_relaxed": ["doublet", "quartet"], "starts_relaxed": {"by the learned potential": 27, "by DFT": 4}, "in_ωB97X-D3(BJ)": {"parts": [{"part": "Ru", "count": 1, "Hirshfeld_charge_e": 0.35, "Hirshfeld_spin": 0.97}, {"part": "CO", "count": 2, "distances_Å": {"Ru–C": 1.991}, "Hirshfeld_charge_e": 0.12, "Hirshfeld_spin": 0.01}, {"part": "CO", "count": 1, "distances_Å": {"Ru–C": 1.926}, "Hirshfeld_charge_e": 0.05, "Hirshfeld_spin": 0.0}, {"part": "py", "count": 1, "distances_Å": {"Ru–N": 2.129}, "Hirshfeld_charge_e": 0.36, "Hirshfeld_spin": 0.02}], "angles_degrees": {"C–Ru–C": [91, 178], "C–Ru–N": [89, 180]}, "zero_point_energy_eV": 3.193, "atoms_Å": "Ru 0.000 0.000 0.000; C -1.826 0.581 0.544; O -2.863 0.904 0.845; C 0.792 1.127 1.346; O 1.257 1.791 2.137; C 1.800 -0.619 -0.587; O 2.814 -0.977 -0.927; C -1.084 -0.767 -2.729; C -1.651 -1.543 -3.732; C -2.013 -2.858 -3.439; C -1.794 -3.348 -2.151; C -1.222 -2.507 -1.204; N -0.875 -1.242 -1.491; H -0.784 0.268 -2.913; H -1.803 -1.117 -4.725; H -2.461 -3.495 -4.206; H -2.062 -4.370 -1.876; H -1.032 -2.848 -0.183"}}, {"species": "Ru(CO)3(py)⁻", "spin": "doublet", "⟨S²⟩_in_ωB97M-V": 0.77, "starts_relaxed": {"by the learned potential": 22, "by DFT": 2}, "in_ωB97X-D3(BJ)": {"parts": [{"part": "Ru", "count": 1, "Hirshfeld_charge_e": 0.18, "Hirshfeld_spin": 0.02}, {"part": "CO", "count": 2, "distances_Å": {"Ru–C": 1.886}, "Hirshfeld_charge_e": -0.23, "Hirshfeld_spin": 0.03}, {"part": "CO", "count": 1, "distances_Å": {"Ru–C": 1.857}, "Hirshfeld_charge_e": -0.23, "Hirshfeld_spin": 0.07}, {"part": "py", "count": 1, "distances_Å": {"Ru–N": 2.071}, "Hirshfeld_charge_e": -0.49, "Hirshfeld_spin": 0.85}], "angles_degrees": {"C–Ru–C": [89, 90, 132], "C–Ru–N": [97, 163]}, "zero_point_energy_eV": 3.077, "atoms_Å": "Ru 0.000 0.000 0.000; C -1.766 0.465 -0.470; O -2.866 0.527 -0.838; C 1.041 -1.526 -0.382; O 1.478 -2.552 -0.706; C -0.648 -0.843 1.522; O -1.028 -1.331 2.506; C 0.362 2.451 -1.793; C 0.980 3.339 -2.638; C 2.321 3.134 -3.062; C 2.944 1.957 -2.563; C 2.273 1.106 -1.720; N 0.969 1.309 -1.278; H -0.666 2.617 -1.467; H 0.411 4.211 -2.977; H 2.834 3.826 -3.733; H 3.973 1.704 -2.841; H 2.757 0.207 -1.336"}}], "notes_on_the_results": {"doubts": ["ωB97M-V lies 0.44 eV outside the other functionals' range for e⁻ + Ru(CO)3(py) → Ru(CO)2(py)⁺ + CO + 2 e⁻ (and over 0.3 eV for 1 more threshold), so the main value is unsure. In smaller compounds of transition metals where it did so, CCSD(T) usually lay towards the others."]}, "run_times": ["ωB97X-D3(BJ) relaxations of a neutral species, with its vibrations, and its single points in four functionals and with spin–orbit coupling, and its ions at that structure, its Hartree–Fock orbitals and its dipole in small fields, in PySCF, 2 runs (16 to 18 atoms): 1,411 to 1,657 s each on 16 vCPUs (AMD EPYC).", "search over the ions' shapes, conformers and spins, with the learned potential OrbMol-v2, 4 runs (7 to 18 atoms): 23 to 82 s each on 4 vCPUs (AMD EPYC).", "ωB97X-D3(BJ) relaxations of a cation, with its vibrations, and its single points in four functionals and with spin–orbit coupling, in PySCF, 2 runs (16 to 18 atoms): 741 to 1,527 s each on 16 vCPUs (AMD EPYC).", "ωB97X-D3(BJ) relaxations of an anion, with its vibrations, and its single points in four functionals and with spin–orbit coupling, in PySCF, 2 runs (16 to 18 atoms): 1,719 to 1,996 s each on 16 vCPUs (AMD EPYC).", "search over shapes, conformers and spins, with the learned potential OrbMol-v2 (16 atoms): 36 s on 4 vCPUs (Intel Xeon).", "ωB97X-D3(BJ) relaxations of an anion, with its vibrations, and its single points in four functionals and with spin–orbit coupling, in PySCF, 2 runs (7 to 16 atoms): 928 to 2,126 s each on 8 vCPUs (Intel Xeon).", "ωB97X-D3(BJ) relaxations of a neutral species, with its vibrations, and its single points in four functionals and with spin–orbit coupling, and its ions at that structure, its Hartree–Fock orbitals and its dipole in small fields, in PySCF, 2 runs (2 to 11 atoms): 21 to 590 s each on 4 vCPUs (AMD EPYC).", "ωB97X-D3(BJ) relaxations of a cation, with its vibrations, and its single points in four functionals and with spin–orbit coupling, in PySCF, 2 runs (2 to 11 atoms): 26 to 1,861 s each on 4 vCPUs (AMD EPYC, Intel Xeon).", "ωB97X-D3(BJ) relaxations of an anion, in PySCF, 2 runs (2 to 11 atoms): 14 to 216 s each on 4 vCPUs (AMD EPYC).", "ωB97X-D3(BJ) relaxations of a neutral species, with its vibrations, and its single points in four functionals and with spin–orbit coupling, and its ions at that structure, its Hartree–Fock orbitals and its dipole in small fields, in PySCF (7 atoms): 839 s on 8 vCPUs (AMD EPYC).", "ωB97X-D3(BJ) relaxations of a cation, with its vibrations, and its single points in four functionals and with spin–orbit coupling, in PySCF (7 atoms): 746 s on 8 vCPUs (AMD EPYC)."]}